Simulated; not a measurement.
{"formula": "BN", "space_group": "F-43m", "property": "the elastic constants, and the bulk, shear and Young's moduli", "method": {"name": "small strains, starting from the crystal as relaxed in AM05", "program": "VASP 6.6.1", "run_in": "AM05", "as_run": ["VASP strained the relaxed crystal, in AM05."], "in_general": "The cell is strained slightly along each independent direction, its atoms are relaxed, and the elastic constants are read from the stresses, in the ground state's own method and magnetic order. The moduli are Hill's means for a dense polycrystal at 0 K. They say how a perfect crystal gives at first, and nothing of when it yields or breaks. Our DFT code, VASP or ABINIT gives the forces and stresses, and our own scripts fit the constants to them. Outside our DFT code they also relax the atoms, and they correct VASP's stress for its cutoff."}, "notes": ["VASP strained the relaxed crystal, in AM05."], "structure": {"cell": {"a": 3.605}, "sites": [["B", "4a", 0, 0, 0], ["N", "4c", 0.25, 0.25, 0.25]], "relaxed_in": "AM05", "starting_structure": "a measured one from the Crystallography Open Database"}, "values": {"bulk_modulus_in_GPa": 385, "shear_modulus_in_GPa": 389, "Young's_modulus_in_GPa": 874}, "notes_on_the_results": {"notes": ["Elastic constants in GPa (atoms relaxed under strains of about 1%): C₁₁ = 793, C₁₂ = 180, C₄₄ = 458.", "A polycrystal, by Hill's mean: bulk modulus 385 GPa, shear modulus 389 GPa, Young's modulus 874 GPa, Poisson's ratio 0.12."]}, "run_times": {"this_calculation": ["The learned potential PET-OMat, finite-difference Hessian to precondition DFT's relaxation, 2 runs (2 atoms): 8 to 9 s each on 4 vCPUs (AMD EPYC).", "VASP, AM05 relaxation in a fixed cell for the elastic constants, 2 runs (2 atoms, 11×11×11 k-mesh, 2 steps): 12 to 13 s each on 16 vCPUs (AMD EPYC).", "Together these used 7.8 vCPU-minutes."]}}